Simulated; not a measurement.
{"formula": "TbCoSi3", "space_group": "I4mm", "property": "Bader charges", "method": {"name": "r²SCAN, with Bader's analysis of the density", "program": "our DFT code", "known_error": "In our tests on ten compounds of lanthanides with 4f in the core, our DFT code's charge on the lanthanide was 0.03 to 0.08 e higher than VASP's, and no other element's differed by more."}, "notes": ["Sites are numbered by element in the order of the structure's list, and are given only where an element's atoms differ by 0.05 e or more.", "A Bader charge is not an oxidation state: in a salt it's usually smaller, and in an alloy it also counts how the atoms share the space.", "Our own script averages the atoms' charges, and gives any maximum of the density on a bond between two like atoms of a non-metal or metalloid to those atoms.", "Electrons between the atoms, as in an electride, count as an atom's unless the density has a maximum there.", "The remaining notes are on the crystal's structure and ground state.", "Tb is calculated as trivalent, with its 4f electrons held in the core, so their moment and levels are left out. Its PAW file is pslibrary's, regenerated with an added f projector that was set by agreement with VASP."], "structure": {"cell": {"a": 4.042, "c": 9.482}, "sites": [["Tb", "2a", 0, 0, 0], ["Co", "2a", 0, 0, 0.3434], ["Si", "2a", 0, 0, 0.5754], ["Si", "4b", 0, 0.5, 0.2423]], "relaxed_in": "r²SCAN", "starting_structure": "a calculated one from the Materials Project"}, "values": {"mean_charges_e": {"Tb": 1.59, "Co": -1.12, "Si": -0.16}, "charges_of_unlike_sites_e": {"Si1": -0.56, "Si2": 0.04}, "mean_basin_volumes_Å3": {"Tb": 15.7, "Co": 15.0, "Si": 15.6}}, "ground_state": {"method": "r²SCAN", "program": "our DFT code", "energy_above_hull_meV_per_atom": 0, "magnetic_order_without_4f_moments": "none"}, "run_times": {"this_property": ["Our DFT code, r²SCAN single point with Bader charges (5 atoms, 1,152 k-points): 22 s on 4 vCPUs (AMD EPYC)."]}}